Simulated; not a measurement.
{"formula": "TcOCl2", "space_group": "Immm", "property": "plasma frequency and Fermi velocity", "method": {"name": "r²SCAN+rVV10", "program": "The DFT code and BoltzTraP2 26.3.1", "known_error": "In our tests on 28 metals, its plasma frequencies missed the measured ones by 13% in the median and were mostly too high, most of all in the magnets Fe and FeSn, at 1.7 and 2.6 times the measured."}, "notes": ["BoltzTraP2 interpolated the bands from 1400 irreducible k-points. The sums over the Fermi surface are at 300 K, without spin–orbit coupling. The plasma frequency is Drude's, unscreened. All electrons are taken to have one mean free path λ, which isn't calculated. Correlations that make electrons heavier are left out.", "These are the figures of the magnetic order that is given, and can change much with that order.", "The remaining notes are on the crystal's structure and ground state.", "Without a U, r²SCAN+rVV10 can turn an insulating oxide or halide with moments into a metal.", "r²SCAN+rVV10 can give a metal moments that are too large, or that the real one lacks, and can choose the wrong order."], "caution": "Some of these results are doubtful; see the notes after them.", "structure": {"cell": {"a": 3.373, "b": 3.682, "c": 11.955}, "sites": [["Tc", "2a", 0, 0, 0], ["O", "2d", 0.5, 0, 0.5], ["Cl", "4j", 0.5, 0, 0.1445]], "relaxed_in": "r²SCAN+rVV10", "starting_structure": "a calculated one from the Alexandria database"}, "values": {"plasma_frequency_eV": 3.69, "rms_fermi_velocity_1e5_m_per_s": 4.91, "resistivity_times_mean_free_path_1e-16_ohm_m2": 19.2, "lowest_plasma_frequency_eV": 0.27, "highest_plasma_frequency_eV": 5.97, "resistivity_times_mean_free_path_along_best_axis_1e-16_ohm_m2": 8.19, "resistivity_times_mean_free_path_along_worst_axis_1e-16_ohm_m2": null}, "ground_state": {"method": "r²SCAN+rVV10", "program": "dft", "energy_above_hull_meV_per_atom": 76, "magnetic_order": "antiferromagnetic"}, "notes_on_the_results": {"notes": ["The plasma frequency is 5.97 eV along b, 2.25 along a and 0.27 along c, with a root mean square of 3.69. On their own k-mesh, these sums have 0.40 states per eV and atom at the Fermi level.", "The resistivity times λ is 8.19 × 10⁻¹⁶ Ω m² along b, 29.5 along a and 2400 along c, with a harmonic mean of 19.2. A product of over 999 isn't given as a value, since it is only rough, and the k-mesh's noise can make it far too low."]}, "run_times": {"this_property": ["r²SCAN+rVV10 single point with band energies, 9 runs (16 atoms, 324 k-points, spin-polarised): from 27 s (bands at 88 k-points) to 91 s (bands at 466 k-points) on 16 vCPUs, summing to 7.3 min.", "BoltzTraP2, band interpolation and Boltzmann transport, 4 runs (16 atoms, 10 bands): from 3 s (88 irreducible k-points) to 13 s (1,400 irreducible k-points) on 4 vCPUs, summing to 24 s.", "Together these used 2.0 vCPU-hours."]}}